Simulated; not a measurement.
{"formula": "Co3Rh", "space_group": "Pm-3m", "property": "band gap", "method": {"name": "HSE06, without phonons or spin–orbit coupling", "program": "dft", "known_error": "In our tests HSE06 closed several narrow gaps, of up to 0.3 eV, and an optical one of 0.75 eV. A zero can also be false where the real crystal has a lower symmetry."}, "notes": ["The remaining notes are on the crystal's structure and ground state.", "r²SCAN puts the magnetic metals Cr, Fe and Co too low in energy beside many of their compounds, so one that has been made can seem unstable, most of all where that element is among its competing phases.", "r²SCAN can give a metal moments that are too large, or that the real one lacks, and can choose the wrong order."], "caution": "The crystal's structure or ground state is in some doubt; see the notes after the results.", "structure": {"cell": {"a": 3.623}, "sites": [["Co", "3c", 0, 0.5, 0.5], ["Rh", "1a", 0, 0, 0]], "relaxed_in": "r²SCAN", "starting_structure": "a calculated one from the Open Quantum Materials Database"}, "values": {"band_gap_eV": 0.0}, "ground_state": {"method": "r²SCAN", "program": "dft", "energy_above_hull_meV_per_atom": 18, "band_gap_eV": 0.0, "magnetic_order": "ferromagnetic"}, "notes_on_the_results": {"notes": ["Neither spin has a gap at the Fermi level in HSE06.", "The remaining notes are on the crystal's structure and ground state.", "The ground state leaves out spin–orbit coupling, which is strong on Rh, and can change or remove the moments, and with them the order and any gap."]}, "run_times": {"this_property": ["HSE06 single point with band energies (4 atoms, 500 k-points, bands at 8 k-points, spin-polarised): 2.4 min on 16 vCPUs (AMD EPYC).", "HSE06 single point (4 atoms, 500 k-points, spin-polarised): 32 s on 16 vCPUs (AMD EPYC).", "Together these used 46 vCPU-minutes."]}}